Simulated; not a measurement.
{"formula": "Y2Pd3AuGa4", "space_group": "P-4m2", "property": "Mössbauer parameters", "of": {"nucleus": "197Au"}, "method": {"name": "r²SCAN", "program": "dft", "known_error": "Those of linear gold(I) were 11 to 38% too small, and those of square-planar gold(III) up to 1.9 mm/s off, most of all where the measured one is near zero."}, "notes": ["Spin–orbit coupling is left out, which can move the gradients at and beside Au. In our tests it moved some heavy elements' by next to nothing, and Bi's in Bi₂Se₃ by over half.", "The line was fitted to shifts from −1.47 to +2.45 mm/s, so one outside that range may be further off."], "caution": "Some of these results are doubtful; see the notes after them.", "values": {"sites": {"Au": {"isomer_shift_mm_per_s": null, "quadrupole_splitting_mm_per_s": 0.09}}}, "structure": {"cell": {"a": 4.22, "c": 10.461}, "sites": [["Y", "2g", 0, 0.5, 0.2573], ["Pd", "1a", 0, 0, 0], ["Pd", "2g", 0, 0.5, 0.6319], ["Au", "1b", 0.5, 0.5, 0], ["Ga", "1c", 0.5, 0.5, 0.5], ["Ga", "1d", 0, 0, 0.5], ["Ga", "2g", 0, 0.5, 0.8632]], "relaxed_in": "r²SCAN", "starting_structure": "a calculated one from the Alexandria database"}, "ground_state": {"method": "r²SCAN", "program": "dft", "energy_above_hull_meV_per_atom": 49, "magnetic_order": "none"}, "notes_on_the_results": {"notes": ["The parameters are for atoms at rest. Velocities are for the γ ray of 77.3 keV. The splitting has the sign of eQVzz, for the ground level's tabulated quadrupole moment Q of +547 mb (Stone, IAEA, INDC(NDS)-0833, 2021).", "At Au the isomer shift comes out as +3.38 mm/s.", "At Au, a coarser mesh of k-points changes the quadrupole splitting by 0.04 mm/s.", "So its gradient, in 10²¹ V/m², isn't given as a value: Vzz = +0.86 along c and η = 0.", "By Löwdin's projections in the DFT code, Au's d orbitals hold 9.56 electrons, and dxy + dx²−y² − (dxz + dyz)/2 − dz² is 0.00, with z along the axis of Vzz. These counts move charge from anions to cations, so they compare only between sites with like neighbours, and to about 0.03 electron. A positive imbalance makes Vzz more positive, but uneven p orbitals, which aren't counted, often outweigh it.", "The isomer shift is against a source in Pt, from the density at the nucleus by a straight line that is fitted to the measured shifts of 12 sites. It misses those by nearly a fifth of their range, so the shift isn't given as a value."]}, "run_times": {"this_property": ["r²SCAN single point with electric field gradients (10 atoms, 2,250 k-points): 82 s on 4 vCPUs (Intel Xeon).", "r²SCAN single point with electric field gradients on a coarser k-mesh as a check (10 atoms, 968 k-points): 95 s on 4 vCPUs (Intel Xeon).", "r²SCAN single point (10 atoms, 486 k-points): 38 s on 4 vCPUs (AMD EPYC).", "Together these used 14 vCPU-minutes."]}}